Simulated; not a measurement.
{"formula": "YOF", "space_group": "R-3m", "property": "core-level shift in X-ray photoemission", "of": {"line": "Y 3d", "reference": "yttrium, in space group 194"}, "method": {"name": "r²SCAN without spin–orbit coupling, with a core electron taken out of one atom in a supercell of 96 atoms, and the valence electrons relaxed (ΔSCF). Our own script subtracts the reference crystal's result", "program": "VASP 6.6.1, with our DFT code and pydefect 0.10.1 for a charged supercell's images", "known_error": "In our tests on 16 lines of oxides with a gap, 11 shifts were 0.4 to 1.5 eV above the measured ones, by 1.1 on average, and the others, which were Ti's and those of the narrow-gap Bi₂O₂Se, were up to 0.8 below them."}, "notes": ["The hole leaves the supercell charged. The screening part includes a correction of +0.58 eV for its periodic images, with the electrons' permittivity of 3.1 to 3.3 that our DFT code gives in r²SCAN.", "Counted from the valence band's top, as the known error's measurements of such crystals are too, a shift tells as much of that top as of the atom's charge. Counted from the Fermi level, as most spectra are, the line would lie higher by up to that top's real distance from the conduction band. The top is r²SCAN's, whose error differs between kinds of state, so a small shift between two crystals with unlike tops may be the functional's.", "A positive shift is a higher binding energy than the reference's. The initial-state part is from the level's depth in the ground state, and the screening part is positive where the hole is screened less well than in the reference. Satellites, vibrations and surfaces are left out.", "The level's depth is from the crystal's own cell, and the screening part from two runs of the supercell with the same settings, with the hole and without. There the hole's atom is a species of its own, and the others may have softer PAW files.", "The reference was calculated at its measured structure.", "The remaining notes are on the crystal's structure and ground state.", "The gap in r²SCAN is typically 20 to 30% too narrow, by our tests."], "structure": {"cell": {"a": 3.797, "c": 18.905}, "sites": [["Y", "6c", 0, 0, 0.2415], ["O", "6c", 0, 0, 0.1213], ["F", "6c", 0, 0, 0.3696]], "relaxed_in": "r²SCAN", "starting_structure": "a measured one from the Crystallography Open Database"}, "values": {"binding_energy_from_the_valence_band_top_eV": 155.12, "binding_energy_shift_eV": -0.68, "initial_state_part_eV": -3.33, "screening_part_eV": 2.65, "counted_from": "the valence band's top", "reference_counted_from": "the Fermi level"}, "ground_state": {"method": "r²SCAN", "program": "our DFT code", "energy_above_hull_meV_per_atom": 0, "magnetic_order": "none"}, "run_times": {"this_property": ["Our DFT code, r²SCAN DFPT permittivity and Born charges with their ground state (6 atoms, 108 k-points, 108-point k-mesh for the density and further k-points of its own for the field's response): 10 s on 4 vCPUs (AMD EPYC).", "pydefect, image-charge correction: 1 s on 4 vCPUs (AMD EPYC).", "Its runs, timed or not, include those on its reference."]}}